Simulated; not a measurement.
{"title": "A matched pair for the selective deposition of Ru: Ru(tmm)(CO)₃, with aniline as the inhibitor, on RuO₂(110) and on SiO₂", "precursor": "Ru(tmm)(CO)₃ [tricarbonyl(trimethylenemethane)ruthenium]", "inhibitor": "aniline", "series": ["Selective deposition: Ru(tmm)(CO)₃ [tricarbonyl(trimethylenemethane)ruthenium], after aniline, on two surfaces. The first is each member in turn, and the second is amorphous SiO₂ with 4.1 OH per nm²"], "method": "Plane-wave PAW DFT, on periodic slabs. Learned potentials quenched any glass and proposed the poses and paths, and r²SCAN+rVV10 refined the lowest, so it gives the structures, bond lengths and charges. The other functionals' energies are single points on those structures, with hybrids only where the slab has a gap. A lower pose or path may exist, and only a few sorts of first reaction were searched. On a layer those were up to three sorts at what is left of the surface, and one attack on the inhibitor.", "known_errors": "Such calculations failed our test of whether they predict a measured selectivity. A kinetic rule, which we fixed beforehand, turned their energies into a call of growth on one surface, on the other, or with no selectivity. It was right for 22 of 50 published cases (44%), where always saying “no selectivity” is right for 25. Of the 25 selective cases it got 6 and had 3 backwards, and it called 9 of the other 25 selective. Where all the functionals agreed it was right for 19 of 38. On 24 further cases it got 11, as does that same guess. This tests the slabs, the energies and that rule together, and says nothing of any one energy's accuracy. The simpler comparisons of rates that are given here weren't tested themselves, and neither they nor the methods' agreement should be read as a forecast of whether or where a film grows. Each surface is one small, ideal patch, which is taken to stay as it is. A rate is that of the most reactive site that was found, however scarce, so a face with few such sites can seem as reactive as one with many. Steps, grain boundaries, dirt, later reactions, the precursor's decomposition in the gas and the growth of nuclei are left out, so a ratio of first steps' rates isn't a film's selectivity. This method's transition states missed our check against measurements: r²SCAN+rVV10 put 18 of 19, mostly of small molecules on silicon and metals, lower against the gas than experiments do, and was off by 0.38 eV on average (76% of their mean size, or 3.7 decades in a rate at 250 °C), and rev-vdW-DF2 by 0.30 eV (59%). A second check judged r²SCAN+rVV10's mean errors by pass marks that we fixed beforehand. Its measurements are mostly of small molecules, and its desorptions mostly of weakly bound ones, near 200 K. The 55 free-energy barriers to desorption from metals were 22% off, mostly too high, which passes, but is no better than guessing one value for all (rev-vdW-DF2 was 30% off, mostly too low, and misses). Without Au and Ag r²SCAN+rVV10's error is 32%, which would miss. The 31 on bare oxides and graphite were 18% off, which passes (rev-vdW-DF2 was 29% off, and misses). The 20 prefactors of desorption were 1.5 decades off, mostly too high, which only just passes, but is no better than guessing one value for all. The 16 free-energy barriers to a first reaction on metals were 26% off, mostly too low, which misses (rev-vdW-DF2 was 26% off, mostly too low, and misses). The 14 free-energy barriers to a layer's decomposition on metals were 51% off, mostly too high, which misses, and is no better than guessing one value for all (rev-vdW-DF2 was 50% off, and misses). The worst was four times too high, in a perfect layer that left its fragments no free site, and 3 more layers gave no value. The 10 chances that a precursor reacts at a collision were 4.2 decades off, too high in 8, which misses, and is no better than guessing one value for all (rev-vdW-DF2 was 4.0 decades off, too high in 8, and misses). About half of those references are our estimates from the dose that saturates a face, whereas the calculation is for its best site. The 12 chances that H₂ or CH₄ reacts at a collision with a metal were 1.6 decades off, too high in 12, which passes (rev-vdW-DF2 was 1.0 decades off, too high in 10, and passes). The 43 full layers' densities were 27% off, which misses. On metals the outcome was right for 42 of 43 molecules that react on heating, and 18 of 27 that leave whole, which misses. Another 5 of its slowest cases hadn't ended. No rate was checked for a precursor of Mo, Ru or Hf, on a native oxide, or for any precursor on a layer. The SiO₂ slab isn't in its lowest form. The values here count from the slab as it was prepared, unless they say otherwise.", "definitions": "Energies are electronic ones, in eV, with no zero-point term. A binding energy, a top and a reaction energy count from the surface and the molecule apart, and are negative where they lie lower. A reaction's top is its highest saddle, or what stands in for one, and its products may lie higher still. Its barrier is that top above the whole molecule's bound state, as it's given. No barrier was searched between that state and the gas or a path's start, so the desorption barrier is taken as the binding's size. A reaction's values are those of the site where its path was followed, and its product may lie lower at another. A table of the fastest reaction's rates takes each method's own fastest at each temperature. But on a layer each reaction's way in from the gas was followed too, and gives the top where it's the harder step. A star marks what is bound to the surface, and ·H a molecule or ligand that has taken up a hydrogen.", "rates": {"about": "Rates are by transition-state theory, from each named method's energies on r²SCAN+rVV10's structures, with a value for each temperature. The spread is the range of the methods' logarithms. rev-vdW-DF2 and optB88-vdW are close kin, so their agreement shows little. Gases are ideal, with their translation, rigid rotation, symmetry number and spin. Calculated vibrations are r²SCAN+rVV10's harmonic ones, of the whole molecule and of the surface's light atoms that it engages. A small imaginary one counts as real, and any under 50 cm⁻¹ is raised to that. Estimated vibrations come from a rule of ours, which turns a gas's rigid motions into soft vibrations and is fitted to calculated ones, so their prefactors are only typical ones. On 919 calculated states, most of them outside that fit, it misses the free energy's thermal part by 12% on average (about 13-fold in a rate at 280 °C), and by far more with bulky ligands, so it's shifted to match a like calculated state where there is one. For a bulky precursor that is bonded or reacting on an insulator's layer, that shift instead comes from fits of ours to how tightly its structure is held, made on about 4,000 calculated states. With each face left out in turn, they miss those states' thermal part by 5% on average (about threefold in a rate at 250 °C). They're less sure in the most crowded states, and at a top that is no saddle. On a conductor's layer the same fits are used, and are less sure, since they were made on insulators. They're corrected there by half of their mean miss on the clean face, for that precursor or else for others. Every site is taken to cover 0.2 nm², to match the calculated one, to ignore its neighbours and to trap each molecule that strikes it while it's empty. Desorption follows from that by detailed balance. “At once” marks a constant over kT/h, about 10¹³ s⁻¹, where this theory fails and no spread is given. A reaction's rate is how fast an unreacted site is converted for good, if that were its only reaction. A product can fall back until its by-product leaves, or until a further step uses it up, which is assumed to take a second. Only the time that a site spends unreacted is counted, so a rate can exceed that step's. The rate includes the wait for a molecule, so it can't exceed the collisions, and methods that all reach that limit may still differ on the barrier. Tunnelling, other conformers and a weakly bound molecule's free gliding are left out, so the spread isn't the whole error. These are single steps on an ideal face, and not rates of growth.", "celsius": [150, 250, 350], "pressures_Pa": {"precursor": 10, "inhibitor": 100}}, "surfaces": {"RuO₂(110)": {"is": "bare RuO₂(110)", "note": "This slab's lowest state is magnetic in r²SCAN+rVV10, and more weakly so in RPBE, which wasn't checked against a measurement.", "work_function_eV": {"r²SCAN+rVV10": 5.67}}, "SiO₂": {"is": "amorphous SiO₂ with 4.1 OH per nm²", "note": "This is one patch of 1.5 nm² of one glass, whose sites differ from each other and from other patches'. It has strained small rings, and hollows about 5 Å deep.", "its_form_here": "These are the values of another form of the surface, 0.02 eV below the prepared one in r²SCAN+rVV10, to which it relaxed once a molecule was taken off.", "slab's_band_edges_from_the_vacuum_eV": {"r²SCAN+rVV10": {"highest_filled": -7.92, "lowest_empty": -1.73}, "HSE06-D3(BJ)": {"highest_filled": -8.86, "lowest_empty": -1.55}}}}, "precursor_on_the_clean_surfaces": {"RuO₂(110)": {"cell": "1.18 nm², 108 atoms before the gas, 3×3 k-points and 540 eV", "doubts": ["Some of these results are doubtful; see the notes after them."], "whole_molecule": {"held_by": "2 bonds between its O and the face's Ru", "shortest_distances_Å": {"its O to the face's Ru": 2.31}, "bader_charge_of_the_bound_molecule_e": 0.1, "binding_energy_eV": {"r²SCAN+rVV10": -1.43, "rev-vdW-DF2": -1.18, "optB88-vdW": -1.42, "spread": "0.25 eV (17%)"}, "vibrations": "calculated", "desorption": {"log10_prefactor_per_second_at_250_C": 18.5, "log10_rate_constant_per_second": {"r²SCAN+rVV10": [2.8, 5.8, 7.8], "rev-vdW-DF2": [5.7, 8.2, 9.8], "optB88-vdW": [2.9, 5.9, 7.9], "spread": [2.9, 2.4, 2.0]}}}, "fastest_reaction_by_r²SCAN+rVV10_at_250_C": {"equation": "Ru(tmm)(CO)₃ → Ru(tmm)(CO)₂* + CO*", "doubts": ["Some of these results are doubtful; see the notes after them."], "sort": "scission of its Ru–CO bond", "lengths_at_its_top_Å": {"Ru–C, parting": 1.93}, "bader_charge_of_the_gas's_atoms_at_its_end_e": 0.45, "reaction_energy_eV": {"r²SCAN+rVV10": -2.46, "rev-vdW-DF2": -2.28, "optB88-vdW": -2.56, "spread": "0.28 eV (11%)"}, "vibrations": "calculated and estimated", "log10_prefactor_per_second_at_250_C": 12.9, "notes_on_the_results": {"doubts": ["Its saddle is very loose, or another motion's.", "Its reaction energy is that of a lower form of the product, to which no way was calculated."]}}, "other_reactions": [{"equation": "Ru(tmm)(CO)₃ → C₇H₅O₃Ru* + H*, by C–H scission", "r²SCAN+rVV10": {"reaction_energy_eV": -1.36}, "notes_on_the_results": {"doubts": ["At 250 °C its product mostly falls back."]}}, {"equation": "Ru(tmm)(CO)₃ → RuC₇H₆O₃*, with new covalent bonds", "r²SCAN+rVV10": {"reaction_energy_eV": -2.83}}], "notes_on_the_results": {"doubts": ["It isn't taken as the bound molecule, as a reaction's path opens such a bond on its way. That can be easy, and a molecule that settles in that pose is held more firmly, and may face higher barriers, than is given."]}}, "SiO₂": {"cell": "1.45 nm², 101 atoms before the gas, 1×1 k-points and 540 eV", "whole_molecule": {"held_by": "1 hydrogen bond between its O and the face's H", "shortest_distances_Å": {"its O to the face's H": 2.04}, "bader_charge_of_the_bound_molecule_e": 0.04, "binding_energy_eV": {"r²SCAN+rVV10": -0.86, "rev-vdW-DF2": -0.73, "optB88-vdW": -1.06, "HSE06-D3(BJ)": -0.93, "ωB97M-V": -0.89, "spread": "0.33 eV (38%)"}, "vibrations": "calculated", "desorption": {"log10_prefactor_per_second_at_250_C": 17.6, "log10_rate_constant_per_second": {"r²SCAN+rVV10": [8.8, 10.5, 11.6], "rev-vdW-DF2": [10.3, 11.7, 12.7], "optB88-vdW": [6.3, 8.5, 9.9], "HSE06-D3(BJ)": [7.9, 9.8, 11.0], "ωB97M-V": [8.4, 10.2, 11.4], "spread": [4.0, 3.2, 2.8]}}}, "fastest_reaction_by_r²SCAN+rVV10_at_250_C": {"equation": "O–H* + Ru(tmm)(CO)₃ → O–Ru(CO)₃(tmm·H)*", "doubts": ["Some of these results are doubtful; see the notes after them."], "sort": "addition of the face's O–H to its tmm ligand and its Ru", "lengths_at_its_top_Å": {"O–H, parting": 1.51, "H–C, forming": 1.3, "Ru–O, forming": 3.41}, "bader_charge_of_the_gas's_atoms_at_its_end_e": 0.73, "reaction_energy_eV": {"r²SCAN+rVV10": -1.23, "rev-vdW-DF2": -1.05, "optB88-vdW": -1.39, "HSE06-D3(BJ)": -1.19, "ωB97M-V": -1.33, "spread": "0.34 eV (28%)"}, "vibrations": "calculated", "log10_prefactor_per_second_at_250_C": 12.0, "notes_on_the_results": {"doubts": ["By r²SCAN+rVV10 at 250 °C its product mostly falls back, so its rate rests on the assumed further step, and would be higher if that is quicker.", "Its reaction energy is that of a lower form of the product, to which no way was calculated."]}}, "other_reactions": [{"equation": "Ru(tmm)(CO)₃ → Ru(tmm)(CO)₂* + CO", "doubts": ["Some of these results are doubtful; see the notes after them."], "r²SCAN+rVV10": {"reaction_energy_with_the_by_product_in_the_gas_eV": 0.93}, "notes_on_the_results": {"doubts": ["Its saddle is very loose, or another motion's."]}}]}}, "inhibitor_on_the_clean_surfaces": {"RuO₂(110)": {"cell": "1.18 nm², 108 atoms before the gas, 3×3 k-points and 540 eV", "whole_molecule": {"held_by": "1 bond between its N and the face's Ru and 1 hydrogen bond between its H and the face's O", "shortest_distances_Å": {"its N to the face's Ru": 2.2, "its H to the face's O": 2.05}, "bader_charge_of_the_bound_molecule_e": 0.3, "binding_energy_eV": {"r²SCAN+rVV10": -2.5, "rev-vdW-DF2": -2.31, "optB88-vdW": -2.47, "spread": "0.19 eV (8%)"}, "vibrations": "calculated", "desorption": {"log10_prefactor_per_second_at_250_C": 18.6, "log10_rate_constant_per_second": {"r²SCAN+rVV10": [-9.6, -4.2, -0.6], "rev-vdW-DF2": [-7.4, -2.4, 1.0], "optB88-vdW": [-9.4, -4.0, -0.4], "spread": [2.2, 1.8, 1.6]}}}, "fastest_reaction_by_r²SCAN+rVV10_at_250_C": {"equation": "aniline → C₆H₆N* + H*, by C–H scission", "doubts": ["Some of these results are doubtful; see the notes after them."], "sort": "scission of one of its C–H bonds", "lengths_at_its_top_Å": {"C–H, parting": 1.4, "H–O, forming": 1.24}, "bader_charge_of_the_gas's_atoms_at_its_end_e": 0.46, "reaction_energy_eV": {"r²SCAN+rVV10": -2.49, "rev-vdW-DF2": -2.25, "optB88-vdW": -2.36, "spread": "0.24 eV (10%)"}, "vibrations": "calculated and estimated", "log10_prefactor_per_second_at_250_C": 12.8, "notes_on_the_results": {"doubts": ["By r²SCAN+rVV10 at 250 °C its product mostly falls back, so its rate rests on the assumed further step, and would be higher if that is quicker."]}}, "other_reactions": [{"equation": "aniline → NHPh* + H*, by N–H scission", "r²SCAN+rVV10": {"reaction_energy_eV": -2.41}, "notes_on_the_results": {"doubts": ["At 250 °C its product mostly falls back."]}}]}, "SiO₂": {"cell": "1.45 nm², 101 atoms before the gas, 1×1 k-points and 540 eV", "whole_molecule": {"held_by": "1 hydrogen bond between its N and the face's H", "shortest_distances_Å": {"its N to the face's H": 1.73}, "bader_charge_of_the_bound_molecule_e": 0.11, "binding_energy_eV": {"r²SCAN+rVV10": -1.13, "rev-vdW-DF2": -1.03, "optB88-vdW": -1.3, "HSE06-D3(BJ)": -1.16, "ωB97M-V": -1.17, "spread": "0.27 eV (24%)"}, "vibrations": "calculated", "desorption": {"log10_prefactor_per_second_at_250_C": 17.4, "log10_rate_constant_per_second": {"r²SCAN+rVV10": [5.1, 7.5, 9.0], "rev-vdW-DF2": [6.3, 8.5, 9.9], "optB88-vdW": [3.1, 5.8, 7.7], "HSE06-D3(BJ)": [4.7, 7.2, 8.8], "ωB97M-V": [4.7, 7.1, 8.7], "spread": [3.2, 2.7, 2.2]}}}, "fastest_reaction_by_r²SCAN+rVV10_at_250_C": {"equation": "OH* + aniline → NHPh* + H₂O", "doubts": ["Some of these results are doubtful; see the notes after them."], "sort": "condensation of its N–H with the face's O–H group", "lengths_at_its_top_Å": {"N–H, parting": 1.34, "O–H, parting": 1.34, "Si–N, forming": 1.85, "H–O, forming": 1.18}, "desorption_barrier_of_the_by_product_eV": {"r²SCAN+rVV10": 0.5, "rev-vdW-DF2": 0.38, "optB88-vdW": 0.46, "HSE06-D3(BJ)": 0.39, "ωB97M-V": 0.47, "spread": "0.12 eV (24%)"}, "vibrations": "calculated", "log10_prefactor_per_second_at_250_C": 11.8, "notes_on_the_results": {"doubts": ["An approximate top stands in for its transition state, so its rate is rough.", "Its top is a saddle that a separate search of ours found, and wasn't converged again here."]}}, "other_reactions": [{"equation": "aniline → NHPh* + H*, by N–H scission, opening one of the face's Si–O bonds", "r²SCAN+rVV10": {"reaction_energy_eV": -0.46}, "notes_on_the_results": {"doubts": ["At 250 °C its product mostly falls back."]}}]}}, "inhibitor_layers": {"RuO₂(110)": {"form": "a layer of C₆H₆N and H from aniline, held by N–Ru and C–Ru bonds (aniline → C₆H₆N* + H*)", "doubts": ["Some of these results are doubtful; see the notes after them."], "molecules_in_the_cell": 2, "molecules_per_nm2": 1.7, "height_Å": 3.6, "bonds_to_the_face": {"N–Ru": {"for_each_molecule": 1.0, "mean_Å": 2.03}, "C–Ru": {"for_each_molecule": 1.0, "mean_Å": 2.45}}, "share_of_the_face_hidden_from_above": 0.63, "widest_opening_from_above_Å": 4.3, "widest_opening_with_one_missing_Å": 6.6, "face's_protons_left_in_the_cell": {"O–H": 2}, "energy_of_adding_the_first_eV": {"r²SCAN+rVV10": -2.38, "rev-vdW-DF2": -2.24, "optB88-vdW": -2.39, "spread": "0.15 eV (6%)"}, "notes_on_the_results": {"doubts": ["By r²SCAN+rVV10's rates aniline → C₆H₆N* + H* (by scission of one of its C–H bonds) is likelier than this form, but left much more of the face open in the potential's search."]}}, "SiO₂": {"form": "a layer of C₆H₆N from aniline, held by N–Si bonds, in place of some of the face's OH (aniline + OH* → C₆H₆N* + H₂O)", "molecules_in_the_cell": 5, "molecules_per_nm2": 3.4, "height_Å": 3.9, "bonds_to_the_face": {"N–Si": {"mean_Å": 1.7}}, "hydrogen_bonds": {"the face's O–H to its N": {"for_each_molecule": 0.2, "mean_Å": 1.78}, "its N–H to the face's O": {"for_each_molecule": 0.2, "mean_Å": 2.17}}, "share_of_the_face_hidden_from_above": 0.81, "widest_opening_from_above_Å": 3.2, "widest_opening_with_one_missing_Å": 4.3, "energy_of_adding_the_first_eV": {"r²SCAN+rVV10": 0.11, "rev-vdW-DF2": 0.12, "optB88-vdW": -0.07, "HSE06-D3(BJ)": -0.05, "ωB97M-V": 0.0, "spread": "0.19 eV (173%)"}, "notes_on_the_results": {"doubts": ["By r²SCAN+rVV10 this form wouldn't be taken up in 100 s at 100 Pa and then stay for a second, between 100 and 300 °C, so the layer may not form.", "At 200 °C, with the inhibitor at 100 Pa and what it gives off at 0.1 Pa, this layer's free energy is about 0.4 eV a cell above that of a layer of 1 molecule, by r²SCAN+rVV10 and a lone molecule's thermal terms. So it would fill only with more of the inhibitor, or less of that gas."]}}}, "precursor_on_a_full_layer": {"RuO₂(110)": {"cell": "1.18 nm², with 136 atoms in the slab and its layer, 2×2 k-points and a cutoff of 540 eV", "not_searched": ["The clean face's reaction Ru(tmm)(CO)₃ → C₇H₅O₃Ru* + H*, by C–H scission wasn't searched here.", "The products of scission of its Ru–CO bond didn't keep their bonds as DFT relaxed them."], "whole_molecule": {"held_by": "bonding of its O to the face's Ru", "shortest_distances_Å": {"its O to the face's Ru": 2.25}, "height_of_its_Ru_above_the_undisturbed_layer's_highest_heavy_atom_Å": 0.7, "bader_charge_of_the_bound_molecule_e": 0.01, "binding_energy_eV": {"r²SCAN+rVV10": -1.16, "rev-vdW-DF2": -0.97, "optB88-vdW": -1.26, "spread": "0.29 eV (25%)"}, "vibrations": "estimated", "desorption": {"log10_prefactor_per_second_at_250_C": 17.5, "log10_rate_constant_per_second": {"r²SCAN+rVV10": [4.8, 7.2, 8.9], "rev-vdW-DF2": [7.1, 9.1, 10.4], "optB88-vdW": [3.6, 6.2, 8.0], "spread": [3.5, 2.9, 2.4]}}}, "fastest_reaction_by_r²SCAN+rVV10_at_250_C": {"equation": "Ru(tmm)(CO)₃ → RuC₇H₆O₃*, with new covalent bonds", "doubts": ["Some of these results are doubtful; see the notes after them."], "sort": "a reaction in which its Ru–C bond parts", "lengths_at_its_top_Å": {"Ru–C, parting": 1.96, "C–O, forming": 3.0}, "reaction_energy_eV": {"r²SCAN+rVV10": -1.05, "rev-vdW-DF2": -0.83, "optB88-vdW": -1.06, "spread": "0.23 eV (22%)"}, "vibrations": "estimated", "log10_prefactor_per_second_at_250_C": 12.1, "notes_on_the_results": {"doubts": ["Its saddle wasn't followed down to the reactants and the products.", "The search moved inhibitors by up to 2.0 Å across the face, and the energies include that. No barrier to those moves was calculated, so the layer may block more than this shows."]}}, "other_reactions": [{"equation": "[C₆H₆N]* + Ru(tmm)(CO)₃ → [C₆H₆N]Ru(tmm)(CO)₂* + CO, where the inhibitor's group is in square brackets", "doubts": ["Some of these results are doubtful; see the notes after them."], "r²SCAN+rVV10": {"reaction_energy_with_the_by_product_in_the_gas_eV": 0.73}, "notes_on_the_results": {"doubts": ["Its saddle wasn't followed down to the reactants and the products."]}}]}, "SiO₂": "It wasn't calculated, since this layer isn't shown to stay at any of these temperatures, by any of the methods."}, "precursor_on_a_layer_with_one_molecule_missing": {"RuO₂(110)": {"cell": "1.18 nm², with 122 atoms in the slab and its layer, 2×2 k-points and a cutoff of 540 eV", "not_searched": ["The clean face's reaction Ru(tmm)(CO)₃ → C₇H₅O₃Ru* + H*, by C–H scission wasn't searched here."], "whole_molecule": {"held_by": "no bond or hydrogen bond, going by distances", "shortest_distances_Å": {"its C to the face's Ru": 2.58}, "height_of_its_Ru_above_the_undisturbed_layer's_highest_heavy_atom_Å": 0.3, "bader_charge_of_the_bound_molecule_e": 0.18, "binding_energy_eV": {"r²SCAN+rVV10": -1.35, "rev-vdW-DF2": -1.21, "optB88-vdW": -1.42, "spread": "0.21 eV (16%)"}, "vibrations": "estimated", "desorption": {"log10_prefactor_per_second_at_250_C": 17.6, "log10_rate_constant_per_second": {"r²SCAN+rVV10": [2.8, 5.6, 7.5], "rev-vdW-DF2": [4.5, 7.0, 8.7], "optB88-vdW": [1.9, 4.9, 7.0], "spread": [2.6, 2.1, 1.7]}}}, "other_reactions": [{"equation": "[C₆H₆N]* + Ru(tmm)(CO)₃ → [C₆H₆N]Ru(tmm)(CO)₂* + CO, where the inhibitor's group is in square brackets", "doubts": ["Some of these results are doubtful; see the notes after them."], "r²SCAN+rVV10": {"reaction_energy_with_the_by_product_in_the_gas_eV": 0.49}, "notes_on_the_results": {"doubts": ["Its saddle wasn't followed down to the reactants and the products."]}}]}, "SiO₂": "It wasn't calculated, since this layer isn't shown to stay at any of these temperatures, by any of the methods."}, "comparison": {"about": "These are calculated steps on ideal slabs, and no forecast of whether or where a film grows, even where the methods agree. A rule that we built on such steps called 22 of 50 published cases of selective deposition rightly (44%), where always saying “no selectivity” gets 25. What follows comes from the same states as the rates above. The precursor's uptake is how often an empty site gains it for at least a second. Where the bound molecule stays that long, every collision is assumed to count, less any that a calculated saddle before that state turns back. Otherwise it's the collisions times the chance of its likeliest reaction that leaves its central atom there. It has a range where a product can fall back or carry that atom off, or where the whole molecule, if it ignored its neighbours, would fill most sites but leaves within a second, as the further step that uses that state up takes a second or no time. Where r²SCAN+rVV10 has a by-product leave within that second, its calculated exit is the further step, and gives no range. By our own criterion the inhibitor stays where a lone molecule takes the layer's form within 100 s at 100 Pa, and then can't return to the gas within a second. A form that loses an H to a metal, or an acidic one to a bare metallic nitride's N or a metal's adsorbed O (whose hop to the metal is assumed), stays instead unless it's over 0.2 eV uphill in free energy, with that H adsorbed or gone as H₂ at 0.1 Pa, and always where we lack the H's energy. The layer is then taken to be complete, unless heat removes one of its molecules, or takes one over the top of a scission on a metal (other than a β hydrogen's), within a second, which may only thin it, and the precursor then has no rate. Nor has it where a form that wouldn't last crosses such a top, or loses one of two fragments other than H, sooner than it returns to the gas. Otherwise, where no form stays the surface is taken to be clean, though a few molecules may still break there, and where only another form does, whose layer wasn't calculated, the precursor has no rate. A layer is full by our own cut-off on what a further molecule gains, and a missing molecule's site is as it was before the inhibitor came. Further bonds, cross-links and reactions of a molecule's leftover ligands are left out, and only a few sorts of loss were searched. A form that has given off a by-product is assumed not to return, though on a hydroxylated oxide it might, by taking a neighbouring OH's proton.", "the_inhibitor's_fate": {"RuO₂(110)": {"note": "These leave out its decomposition, which has no calculated rate.", "r²SCAN+rVV10": ["stays unless it decomposes", "stays unless it decomposes", "stays unless it decomposes"], "rev-vdW-DF2": ["stays unless it decomposes", "stays unless it decomposes", "doesn't stay"], "optB88-vdW": ["stays unless it decomposes", "stays unless it decomposes", "stays unless it decomposes"]}, "SiO₂": {"r²SCAN+rVV10": ["reacts too slowly to stay", "reacts too slowly to stay", "reacts too slowly to stay"], "rev-vdW-DF2": ["reacts too slowly to stay", "reacts too slowly to stay", "reacts too slowly to stay"], "optB88-vdW": ["reacts too slowly to stay", "reacts too slowly to stay", "reacts too slowly to stay"], "HSE06-D3(BJ)": ["reacts too slowly to stay", "reacts too slowly to stay", "reacts too slowly to stay"], "ωB97M-V": ["reacts too slowly to stay", "reacts too slowly to stay", "reacts too slowly to stay"]}}, "log10_of_the_precursor's_uptake_on_RuO₂(110)_over_that_on_SiO₂": {"without the inhibitor": {"r²SCAN+rVV10": [7.2, "6.7 to 8.0", "5.1 to 9.6"], "rev-vdW-DF2": ["6.0 to 8.5", "4.9 to 9.6", "4.1 to 10.9"], "optB88-vdW": [4.4, "4.1 to 5.8", "3.5 to 8.3"], "spread": [4.1, 3.8, 2.6]}}, "at_250_C": {"the inhibitor": "By r²SCAN+rVV10, on RuO₂(110) the inhibitor stays unless it decomposes, and on SiO₂ it reacts too slowly to stay. On RuO₂(110) one more molecule would still lower the free energy, by about 0.3 eV, so a real layer may be denser, and may block better. On RuO₂(110) no rate is given for the layer's loss by heat or H₂. On SiO₂ the inhibitor would react in about 10^4.9 s, so a longer dose or a slightly lower barrier would leave some of it. On SiO₂ the inhibitor's own barrier is rough, as its top is no saddle.", "without the inhibitor": "By r²SCAN+rVV10, on RuO₂(110) the precursor is taken up by reacting (Ru(tmm)(CO)₃ → Ru(tmm)(CO)₂* + CO*), at about 10^3 s⁻¹, or at about 10^4 s⁻¹ if the product of another path (Ru(tmm)(CO)₃ → C₇H₅O₃Ru* + H*, by C–H scission), which can fall back, is used up at once. On RuO₂(110) that reaction may have an easier way than the one that is given, so the rate may be too low. On SiO₂ the precursor is taken up by reacting (O–H* + Ru(tmm)(CO)₃ → O–Ru(CO)₃(tmm·H)*), at about 10^-4 s⁻¹. Its calculated uptake is at least tenfold faster on RuO₂(110) by all 3 methods."}}, "run_times": {"about": "Measured hours of all the calculations that this pair draws on, most of which other records share. A card is a GPU.", "programs": ["dft", "dft", "PET-MAD-S 1.6.0", "PET-OMat-S 1.0.0", "simple-dftd3 1.7"], "r²SCAN+rVV10": {"core_hours": 2934.66}, "rev-vdW-DF2": {"core_hours": 225.68}, "optB88-vdW": {"core_hours": 204.52}, "HSE06-D3(BJ)": {"core_hours": 3.92, "card_hours": 0.13}, "ωB97M-V": {"core_hours": 11.46, "card_hours": 0.27}, "searches, and other runs": {"core_hours": 791.34, "card_hours": 0.25}}}